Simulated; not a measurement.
{"formula": "SrIrIn2", "space_group": "Cmcm", "property": "thermal expansion", "method": {"name": "the quasi-harmonic approximation to first order (Grüneisen's relation), by finite displacements in r²SCAN", "program": "The DFT code for the forces and stresses, with our own scripts for the phonons and their sums", "known_error": "In our test of r²SCAN on 24 metals, mostly elements, the mean coefficient near 300 K was typically 10% from the measured one, and nine in ten were within 27%, while along an axis r²SCAN and PBEsol differed by up to 7 × 10⁻⁶/K in seven metals, and by 17 in a layered one."}, "notes": ["The phonons are frozen waves at 3 special wavevectors, in supercells of up to 32 atoms, with the crystal pulled and pushed by up to 0.8%.", "The modes and the stiffness are kept as at 0 K, so above 300 K a real crystal's coefficient usually rises further than these do.", "The full quasi-harmonic approximation, which lets the crystal soften as it swells, is no surer than the first order. Here the full approximation takes each frequency as a straight line in the strain. In our test on seven cubic crystals, a fifth to a third of its rise over the first-order value came from that simplification.", "In our test, a finer set of wavevectors typically moved the Grüneisen parameter of a group of modes by under 0.1, but by up to 0.4, and its mean frequency by up to 6%.", "The listed modes are at the volume of 0 K, and their Grüneisen parameters are for pressure from all sides. A single mode's is less sure than a group's, above all at a low frequency.", "In a metal the axes are much less sure than their mean.", "Left out are defects, melting and other changes of phase, and any anharmonicity beyond the modes' shift with strain.", "A mean coefficient is over the directions, and at one temperature unless a range is named. The bulk moduli are Reuss's bound. Those at 0 and 300 K are the static lattice's at those temperatures' volumes, so they have only the softening that comes from swelling. The modes are grouped by frequency, and their Grüneisen parameters are weighted by heat capacity. Those, the thermal pressures and any compliances are at the volume of 0 K with zero-point motion, and the mean coefficient is the thermal pressure over three times the modulus there.", "Wavevectors q are in the reciprocal axes of the conventional cell. After ≡ comes the shortest equivalent one.", "The values leave out spin–orbit coupling."], "caution": "Some of these results are doubtful; see the notes after them.", "values": {"mean_linear_expansion_at_300_K_1e-6_per_K": 13.5, "expansion_by_axis_at_300_K_1e-6_per_K": {"a": 7.0, "b": 21, "c": 13.0}, "thermal_pressure_by_axis_at_300_K_MPa_per_K": {"a": 2.5, "b": 2.1, "c": 2.6}, "compliances_at_0_K_per_TPa": {"S11": 26.6, "S22": 18.2, "S33": 24.3, "S12": -5.26, "S13": -18.4, "S23": -1.98}, "mean_linear_expansion_by_temperature_1e-6_per_K": {"100 K": 11.2, "200 K": 13.1, "300 K": 13.5, "400 K": 13.7, "500 K": 13.8, "700 K": 14.0, "1000 K": null, "1300 K": null}, "mean_linear_expansion_from_300_to_1000_K_1e-6_per_K": null, "fully_quasi_harmonic_expansion_at_300_K_1e-6_per_K": 14.5, "electrons_part_of_expansion_1e-6_per_K": 0.1, "mean_gruneisen_parameter_at_300_K": 1.35, "mean_frequency_by_third_of_the_modes_cm-1": {"lowest": 67, "middle": 105, "highest": 146}, "gruneisen_parameter_by_third_of_the_modes": {"lowest": 1.3, "middle": 1.4, "highest": 1.3}, "part_of_mean_expansion_by_third_of_the_modes_1e-6_per_K": {"lowest": 4.4, "middle": 4.7, "highest": 4.3}, "thermal_pressure_at_300_K_MPa_per_K": 2.3, "zero_point_swelling_percent_of_volume": 0.31, "volume_at_300_K_Å3_per_atom": 24.58, "density_at_300_K_g_per_cm3": 8.61, "static_bulk_modulus_GPa": 57, "bulk_modulus_at_0_K_GPa": 56, "bulk_modulus_at_300_K_GPa": 54, "heat_capacity_at_constant_pressure_at_300_K_J_per_K_mol_atoms": 25.1, "specific_heat_at_300_K_J_per_g_K": 0.197, "electrons_part_of_heat_capacity_J_per_K_mol_atoms": 0.4, "calculated_wavevectors": [{"at": "q = (1, 0, 1/2) ≡ (0, 1, 1/2)", "percent_of_zone": 25.0, "modes_as_cm-1_and_gruneisen_parameter": [[53, 2.4], [53, 2.4], [62, 1.1], [62, 1.1], [64, 0.9], [64, 0.9], [85, 2.1], [85, 2.1], [90, 1.3], [90, 1.3], [100, 1.7], [100, 1.7], [111, 1.3], [111, 1.3], [123, 1.4], [123, 1.4], [123, 1.2], [123, 1.2], [134, 1.6], [134, 1.6], [152, 0.9], [152, 0.9], [165, 1.3], [165, 1.3]]}, {"at": "q = (1/4, 3/4, 1/2)", "percent_of_zone": 50.0, "modes_as_cm-1_and_gruneisen_parameter": [[48, 0.9], [48, 0.9], [57, 2.1], [57, 2.1], [74, 0.6], [74, 0.6], [85, 1.5], [85, 1.5], [89, 1.1], [89, 1.1], [106, 1.6], [106, 1.6], [110, 1.6], [110, 1.6], [114, 1.4], [114, 1.4], [125, 1.6], [125, 1.6], [142, 1.5], [142, 1.5], [154, 1.1], [154, 1.1], [163, 1.2], [163, 1.2]]}, {"at": "q = (1/2, 1/2, 1/2)", "percent_of_zone": 25.0, "modes_as_cm-1_and_gruneisen_parameter": [[61, 0.5], [61, 0.5], [65, 1.3], [65, 1.3], [71, 1.3], [71, 1.3], [83, 1.3], [83, 1.3], [95, 1.0], [95, 1.0], [101, 1.5], [101, 1.5], [101, 1.3], [101, 1.3], [121, 1.6], [121, 1.6], [132, 1.9], [132, 1.9], [144, 1.2], [144, 1.2], [155, 1.3], [155, 1.3], [163, 1.0], [163, 1.0]]}]}, "structure": {"cell": {"a": 4.398, "b": 11.091, "c": 7.96}, "sites": [["Sr", "4c", 0, 0.0593, 0.25], ["Ir", "4c", 0, 0.7814, 0.25], ["In", "8f", 0, 0.3429, 0.054]], "relaxed_in": "r²SCAN", "starting_structure": "a calculated one from the Materials Project"}, "ground_state": {"method": "r²SCAN", "program": "dft", "energy_above_hull_meV_per_atom": 0, "magnetic_order": "none"}, "notes_on_the_results": {"notes": ["The wavevectors were chosen by the learned potentials PET-OMAD and PET-MAD, which give 15.4 and 7.6 × 10⁻⁶/K for the mean coefficient at 300 K, on structures that the potentials relaxed and DFT didn't. In our tests such a set typically missed a denser one's mean coefficient by 1%, and one time in ten by 4%, and an axis by three times as much.", "By 1000 K its length along an axis has changed by over 1.7%, beyond which this first-order theory isn't trusted. At face value, and if the crystal stays solid, its mean coefficients in 10⁻⁶/K are 14.1 at 1000 K, 14.3 at 1300 K and an average of 13.9 from 300 to 1000 K, none of which is counted as a result.", "No mode at these wavevectors has a negative Grüneisen parameter.", "In DFT the crystal has no imaginary mode at the wavevectors that were calculated for these numbers, near the volume that zero-point motion gives it. The electrons are smeared by 0.25 eV, which can hide an instability that comes from states near the Fermi level. The crystal is stable throughout the zone in the learned potentials PET-OMAD, PET-MAD and PET-OMat, on structures that the potentials relaxed and DFT didn't.", "A separate calculation of its harmonic spectrum, by frozen waves, found no imaginary mode at its own wavevectors."]}, "run_times": {"this_property": ["The learned potential PET-OMAD, relaxation, and quasi-harmonic phonons in supercells (8-atom unit cell): 94 s on 4 vCPUs (Intel Xeon).", "The learned potential PET-MAD, relaxation, and quasi-harmonic phonons in supercells (8-atom unit cell): 58 s on 4 vCPUs (Intel Xeon).", "The learned potential PET-OMat, relaxation, and quasi-harmonic phonons in supercells (8-atom unit cell): 92 s on 4 vCPUs (Intel Xeon).", "r²SCAN single point, 24 runs (8 atoms, 540 k-points): 32 to 40 s each on 4 vCPUs (AMD EPYC), summing to 14 min.", "r²SCAN single point, 96 runs: from 16 s (16 atoms, 80 k-points) to 77 s (32 atoms, 48 k-points) on 16 vCPUs (AMD EPYC), summing to 57 min.", "Together these used 16 vCPU-hours."]}}